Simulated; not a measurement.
{"formula": "CsKAgI3", "space_group": "P2_1/m", "property": "electric field gradients and quadrupole couplings", "method": {"name": "r²SCAN+rVV10", "program": "dft", "known_error": "In our tests on 74 crystals, 83 quadrupole couplings of various elements lay typically 10% from the measured ones, and within 25% four times in five, though small ones can be far off."}, "notes": ["The gradients are for atoms at rest. Vzz is the tensor's principal value of largest size. A coupling is the size of eQVzz/h, for the isotope's tabulated quadrupole moment Q (Stone, IAEA, INDC(NDS)-0833, 2021). A site's number counts its element's sites in the structure's order.", "Spin–orbit coupling is left out, which can move the gradients at and beside I. In our tests it moved some heavy elements' by next to nothing, and Bi's in Bi₂Se₃ by over half.", "The remaining notes are on the crystal's structure and ground state.", "r²SCAN+rVV10 puts Cu's and Ag's filled d levels too high, so such a compound's gap is typically 1 to 2 eV too narrow, and can close.", "With spin–orbit coupling a gap in r²SCAN+rVV10 is usually too narrow, so it needn't be nearer the real one than the gap without."], "structure": {"cell": {"a": 10.59, "b": 4.786, "c": 10.705, "beta": 105.21}, "sites": [["Cs", "2e", 0.1989, 0.25, 0.2382], ["K", "2e", 0.6637, 0.25, 0.1346], ["Ag", "2e", 0.072, 0.25, 0.5882], ["I", "2e", 0.0954, 0.25, 0.8587], ["I", "2e", 0.543, 0.25, 0.8035], ["I", "2e", 0.795, 0.25, 0.4701]], "relaxed_in": "r²SCAN+rVV10", "starting_structure": "a calculated one from the Alexandria database"}, "values": {"sites": {"Cs": {"Vzz_1e21_V_per_m2": -3.44, "asymmetry": 0.79, "isotope": "133Cs", "quadrupole_coupling_size_MHz": 0.285, "highest_NQR_line_MHz": 0.057}, "K": {"Vzz_1e21_V_per_m2": -0.29, "asymmetry": 0.66, "isotope": "39K", "quadrupole_coupling_size_MHz": 0.419, "highest_NQR_line_MHz": 0.224}, "Ag": {"Vzz_1e21_V_per_m2": -1.68, "asymmetry": 0.67}, "I1": {"Vzz_1e21_V_per_m2": 21.6, "asymmetry": 0.14, "Vzz_axis": "towards a neighbouring Ag", "isotope": "127I", "quadrupole_coupling_size_MHz": 359, "highest_NQR_line_MHz": 107}, "I2": {"Vzz_1e21_V_per_m2": 2.88, "asymmetry": 0.62, "Vzz_axis": "at 44° to its shortest bond (to K)", "isotope": "127I", "quadrupole_coupling_size_MHz": 47.9, "highest_NQR_line_MHz": 13.5}, "I3": {"Vzz_1e21_V_per_m2": -23.5, "asymmetry": 0.17, "Vzz_axis": "at 72° to its shortest bond (to Ag)", "isotope": "127I", "quadrupole_coupling_size_MHz": 390, "highest_NQR_line_MHz": 116}}}, "ground_state": {"method": "r²SCAN+rVV10", "program": "dft", "energy_above_hull_meV_per_atom": 27, "magnetic_order": "none"}, "notes_on_the_results": {"notes": ["By Löwdin's projections, I1's p orbital along the axis of Vzz holds 1.77 electrons, and the two across it 1.87 each on average; I2's p orbital along the axis of Vzz holds 1.85 electrons, and the two across it 1.89 each on average; I3's p orbital along the axis of Vzz holds 1.87 electrons, and the two across it 1.77 each on average. These counts move charge from anions to cations, so they compare only between sites with like neighbours, and to about 0.03 electron. In our tests an imbalance of under 0.2 electron followed the gradient poorly."]}, "run_times": {"this_property": ["r²SCAN+rVV10 single point with electric field gradients (12 atoms, 72 k-points): 23 s on 16 vCPUs (Intel Xeon).", "r²SCAN+rVV10 single point (12 atoms, 72 k-points): 18 s on 16 vCPUs (Intel Xeon).", "Together these used 11 vCPU-minutes."]}}